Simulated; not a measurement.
{"molecule": "CHBr3", "what": "The cross section and rate for the ionisation of tribromomethane by electrons, with its polarisability, in the gas", "formula": "CHBr3", "about": "Each species is calculated as one molecule in vacuum, in its lowest form found. Molecules are chosen to fill series, and some have never been made.", "series": ["The ions of MHBr3, in the gas", "The ions of CBr3X, in the gas", "The ions of CHX3, in the gas", "The ions of CH₄₋ₙBrₙ, in the gas", "The ions of CHBrₙ, in the gas"], "method": {"structure": "The lowest form found of the neutral, a singlet, from starts that the learned potential OrbMol-v2 proposed. It was relaxed in ωB97X-D3(BJ), in PySCF.", "cross_section": "The binary-encounter-Bethe (BEB) model of Kim and Rudd (Phys. Rev. A 50, 3954), a formula with no fitted constant, on the binding and kinetic energies of Hartree–Fock orbitals from PySCF 2.15.1. Those are in def2-TZVP. The level with the largest share (94%) of the orbital that ωB97X-D3(BJ)'s ion lacks is moved to ωB97M-V's vertical ionisation energy, as is any that lies above that, and the others keep Hartree–Fock's energies, which are often too deep. The rates depend strongly on those levels, so they're rougher than the peak. It's the total over all the ions that a collision gives, but leaves out excitation followed by autoionisation. Orbitals of like energies are listed together. Atoms beyond Ne have that basis uncontracted, and SBKJC core potentials, after Huo and Kim (Chem. Phys. Lett. 319, 576). Ionisation from those cores is left out.", "on_G₀W₀'s_levels": "The same sum, on ωB97X-D3(BJ)'s orbitals in that basis, with their binding energies from PySCF's G₀W₀ (density-fitted, by analytic continuation), and with no level moved. Each estimates a band of the photoelectron spectrum, without spin–orbit coupling, though beyond about 20 eV a real band often breaks up into satellites. Levels that DFT puts deeper than 40 eV only keep DFT's energies, and are marked so. A level's make-up is Löwdin's, in the free atoms' orbitals.", "dipole_and_polarisability": "ωB97M-V without its VV10 term, in PySCF, with all electrons in x2c-TZVPPall and diffuse functions. The polarisability is the electronic part alone, from the dipole in small static fields."}, "checks_against_measurements": ["On 13 measured peak cross sections of main-group molecules (etchants, CO2 and halides of Si, Ga, Ge and Sn), BEB on Hartree–Fock's levels is off by a mean of 1.54 Å² (20.6%), and it misses the limits that were set beforehand (20% in values, 50% in their differences, and 85% of those with the right sign). Its mean signed error is -9.8%, and its largest is 3.71 Å². Its differences between related molecules are 38% off, and 10 of the 11 that are clearly not zero have the right sign. On those 13, BEB on G₀W₀'s levels is off by 22.7%, and misses the limits too. On 7 more (alcohols, oxides of nitrogen and C2H2), which are too few to judge, the two are off by 12.5% and 20.6%, or 16.1% and 19.5% with a rough value for SiMe4.", "The rates, and the cross sections away from the peak, aren't checked.", "On 240 measured photoelectron bands up to 20 eV, of 50 small closed-shell molecules with no metal (matched in order), G₀W₀ is off by a mean of 0.24 eV (1.6%) and at most 1.0 eV, which passes the limit of 3% that was set beforehand. On 58 measured first bands of closed shells, many with heavy atoms, G₀W₀ is off by a mean of 0.15 eV (1.3%) and at most 0.5 eV, which passes the limit of 3% that was set beforehand. Radicals' aren't checked.", "On 16 measured polarisabilities (of hydrides, halides, three metallocenes and OsO4), ωB97M-V is off by a mean of 0.31 Å³ (3.6%), which passes the limit of 6% that was set beforehand, as do its trends. Its mean signed error is -2.2%, and its largest is 0.93 Å³. Its differences between related molecules are 11% off, and 23 of the 23 that are clearly not zero have the right sign."], "vertical_ionisation_energy_eV": {"ωB97M-V": 10.39, "PBE0-D3(BJ)": 10.02, "r²SCAN-D4": 9.84, "B2GP-PLYP-D3(BJ)": 10.21, "CCSD(T)": 10.41}, "Hartree–Fock_orbitals_[binding_eV,kinetic_eV,electrons]": [[11.0, 20.5, 2, "moved to the ionisation energy"], [11.5, 20.3, 6], [12.3, 18.4, 4], [15.6, 22.2, 4], [17.5, 24.0, 2], [23.3, 28.6, 2], [28.6, 14.5, 4], [31.9, 19.6, 2], [310.5, 436.3, 2]], "BEB_cross_section_Å²": {"12 eV": 0.442, "15 eV": 2.53, "20 eV": 5.94, "30 eV": 10.2, "50 eV": 13.2, "70 eV": 13.6, "100 eV": 12.8, "200 eV": 9.69, "500 eV": 5.47, "1000 eV": 3.26}, "its_peak": {"eV": 65, "Å²": 13.6}, "BEB_rate_coefficient_for_Maxwellian_electrons_m³_per_s": {"kT = 2 eV": {"value": 3.5e-16, "with_the_methods'_highest_and_lowest_ionisation_energies": [3.5e-16, 4e-16]}, "kT = 3 eV": {"value": 3.1e-15, "with_the_methods'_highest_and_lowest_ionisation_energies": [3.1e-15, 3.4e-15]}, "kT = 5 eV": {"value": 2.1e-14, "with_the_methods'_highest_and_lowest_ionisation_energies": [2.1e-14, 2.2e-14]}, "kT = 10 eV": {"value": 1e-13, "with_the_methods'_highest_and_lowest_ionisation_energies": [1e-13, 1.1e-13]}}, "on_G₀W₀'s_levels": {"G₀W₀_levels_[binding_eV,kinetic_eV,electrons,make-up]": [[10.4, 20.7, 2, "100% Br 4p"], [10.9, 20.5, 6, "96% Br 4p"], [11.7, 18.5, 4, "99% Br 4p"], [14.8, 23.0, 4, "58% Br 4p, 32% C 2p"], [16.2, 24.2, 2, "46% C 2p, 32% Br 4p"], [20.9, 29.7, 2, "35% Br 4s, 25% C 2s"], [24.9, 14.8, 4, "83% Br 4s"], [27.4, 19.7, 2, "54% Br 4s, 31% C 2s"], [284.1, 435.9, 2, "100% C 1s", "DFT's"]], "BEB_cross_section_Å²": {"12 eV": 0.739, "15 eV": 3.11, "20 eV": 6.87, "30 eV": 11.5, "50 eV": 14.7, "70 eV": 14.9, "100 eV": 14.0, "200 eV": 10.5, "500 eV": 5.88, "1000 eV": 3.49}, "its_peak": {"eV": 62, "Å²": 15.0}, "BEB_rate_coefficient_for_Maxwellian_electrons_m³_per_s": {"kT = 2 eV": 4.5e-16, "kT = 3 eV": 3.8e-15, "kT = 5 eV": 2.4e-14, "kT = 10 eV": 1.2e-13}, "agreement": "Its first level, at 10.43 eV, is within 1% of ωB97M-V's vertical ionisation energy without its spin–orbit shift. Its peak is 10% above that on Hartree–Fock's levels, and its rate at kT = 3 eV is 23% above theirs."}, "in_ωB97M-V": {"dipole_moment_D": 0.84, "mean_polarisability_Å³": 11.7}, "atoms_in_ωB97X-D3(BJ)_Å": "C 0.000 0.000 0.000; H 0.270 -1.045 0.072; Br 0.122 0.502 -1.844; Br 1.238 0.990 1.074; Br -1.790 0.181 0.655", "run_times": ["ωB97X-D3(BJ) relaxations of a neutral species, with its vibrations, and its single points in four functionals and with spin–orbit coupling, and its ions at that structure, its Hartree–Fock orbitals and its dipole in small fields, in PySCF (5 atoms): 322 s on 4 vCPUs (AMD EPYC).", "ωB97X-D3(BJ) single points of a neutral and its cation, with the neutral's Hartree–Fock orbitals and G0W0 levels, in PySCF (5 atoms): 60 s on 4 vCPUs (AMD EPYC)."]}